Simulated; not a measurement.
{"formula": "Li2CuBr4", "space_group": "C2/m", "property": "magnetic ground state among collinear orders", "method": {"name": "r²SCAN+U (U = 3 eV on Cu)", "program": "dft", "known_error": "It can choose the wrong order, or give one to a crystal that really has none, and on three antiferromagnets of divalent Cu in our tests, r²SCAN with a U made the strongest coupling 1.3 to 1.9 times the measured one. Its competing phases and elements may have used any of our builds. Put on one zero, their energies agreed within 0.13 meV per atom in nine of ten, but about one magnetic run in fifty ended in another state."}, "notes": ["The moments are spins alone, and a site's is that within a sphere whose radius is about 0.4 of its atom's shortest bond.", "A label such as Br1 counts that element's sites, in the structure's order.", "In our tests on five chlorides and bromides, the gap in r²SCAN with a U was up to 1.5 eV too narrow."], "caution": "Some of these results are doubtful; see the notes after them.", "structure": {"cell": {"a": 7.833, "b": 10.559, "c": 3.923, "beta": 93.71}, "sites": [["Li", "4e", 0.25, 0.25, 0], ["Cu", "2c", 0, 0, 0.5], ["Br", "4h", 0, 0.235, 0.5], ["Br", "4i", 0.2402, 0, 0.9328]], "relaxed_in": "r²SCAN+U (U = 3 eV on Cu)", "starting_structure": "a calculated one, made by putting other elements into a structure from the Materials Project or the Crystallography Open Database and relaxing it with the learned potential PET-OMat"}, "values": {"magnetic_order": "antiferromagnetic", "kind_of_order_is_decided_in_this_method": true, "net_moment_μB_per_formula_unit": 0.0, "site_moments_μB": {"Cu": [0.49, -0.49], "Br1": [0.08, -0.08], "Br2": [0.09, -0.09]}, "list_of_orders": [{"order": "the ground state's order (spins opposed in all of the Cu–Cu pairs at 3.92 Å and none at 6.57 Å)", "energy_meV_per_magnetic_atom": -9.2}, {"order": "spins opposed in none of the Cu–Cu pairs at 3.92 Å and all at 6.57 Å", "energy_meV_per_magnetic_atom": -7.9}, {"order": "spins opposed in none of the Cu–Cu pairs at 3.92 Å and half at 6.57 Å", "energy_meV_per_magnetic_atom": -4.9}, {"order": "spins opposed in all of the Cu–Cu pairs at 3.92 Å and half at 6.57 Å", "energy_meV_per_magnetic_atom": -3.8}, {"order": "parallel spins", "energy_meV_per_magnetic_atom": 0}]}, "ground_state": {"method": "r²SCAN+U", "program": "dft", "energy_above_hull_meV_per_atom": 21}, "notes_on_the_results": {"notes": ["By their coarse meshes of k-points, the list's energies can be several meV off.", "Spins are opposed in all of the Cu–Cu pairs at 3.92 Å. The spins form alternating (001) layers, 3.9 Å apart.", "This is the lowest state found from seven collinear starts. The list's distances and energies, per Cu, are from rougher runs with fewer k-points, on the structure relaxed from parallel spins. With the full k-points, and relaxed only where that promised a gain, this state lies 9.2 meV per Cu below parallel spins. Relaxing this order promised next to no gain, so its structure is the one to which the parallel start relaxed. The list leaves out further states, from −0.7 up.", "The electrons with a U may settle in several states, and this is the lowest that a search found in this cell."]}}